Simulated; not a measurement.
{"material": "amorphous Tb₀.₉Ta₀.₁O₁.₃₇N₀.₁₅ on GaN", "family": "amorphous insulators on GaN and silicon carbide", "design": {"channel": "GaN", "host": "Tb", "guest": "Ta", "share": 0.1, "nitrogen": 0.1}, "what": "one periodic stack of amorphous Tb₀.₉Ta₀.₁O₁.₃₇N₀.₁₅ and GaN(0001), with two interfaces", "formula": "Ga120Ta4Tb37H18N127O64", "method": "Quenched from the melt with the learned potential PET-MAD, and partly relaxed in r²SCAN (our DFT code) with the channel's inner planes held. The barriers use this stack's line-up, HSE06 edges for the channel, and dielectric-dependent PBE0 edges for the vibrating glass. The channel is two mirrored halves, whose backs are capped with hydrogen and face each other across a gap.", "check_against_measurements": {"summary": "Barriers for holes were compared with 18 photoemission values from three groups, mostly of simple oxides on GaN. A change of insulator within one group's values was 0.63 eV off, against 1.03 eV for predicting no change, but among the metal oxides alone it was hardly better than predicting no change. Barriers for electrons failed the same check (1.6 eV off, no better than no change), and oxynitrides, the interface's own dipole and the other properties are unchecked.", "properties": {"barrier for holes": {"bar": "missed, with an error in a change of 0.63 eV, where 0.5 was allowed and predicting no change gives 1.03", "least_change_taken_as_resolved": "0.65 eV"}}, "failed": {"barrier for electrons": "an error in a change of 1.63 eV, against a bar of 0.50 and 1.60 for predicting no change"}}, "known_limit": "Against 12 measured cases on GaN and SiC, ten of this method's conduction edges were within about 0.8 eV, as often high as low. MgO's was about 3 eV too low, and that of an oxide of Al and Ti 1.5 eV too high. So a change in the barrier for electrons between insulators was no better than predicting none. Where our DFT code holds a lanthanide's 4f shell in the core, it uses pslibrary's PAW files with an added f projector. That projector was set by agreement with VASP, so a repeat in VASP isn't wholly independent.", "caveats": ["The learned potential treated Tb as Y. DFT has Tb with its 4f shell in the core, so the edges leave out any 4f levels.", "By our own rule, a cell is partly crystallised if its cations' strongest Bragg peak is over half a perfect crystal's. Glassy ones have 0.15 to 0.4 of it, and some lie between.", "The hybrid's gaps of these glasses can miss those of real films by about 2 eV either way. Silica's is 9.9 eV against a measured 8.9 (Afanas'ev and Stesmans, 2000), and MgO's barriers on GaN are 2.3 eV for holes and 0.1 for electrons, against a measured 1.2 and 2.8 (Supardan and colleagues, 2019)."], "quench_ps": 13.8, "partly_crystallised": false, "strongest_bragg_peak_of_the_cations": 0.4, "barriers_ev": {"electrons": 1.554, "holes": -0.022}, "r2scan_gap_at_one_k_point_ev": 1.435, "largest_force_left_ev_angstrom": 0.244, "structure_from_learned_potential": {"lattice_angstrom": [[9.567, 5.524, 0.0], [-9.567, 5.524, 0.0], [0.0, 0.0, 46.514]], "sites_fractional": [["Ga", 0.996, 0.4935, 0.6028], ["Ga", 0.1658, 0.8235, 0.603], ["Ga", 0.9938, 0.9913, 0.6051], ["Ga", 0.1527, 0.3184, 0.6056], ["Ga", 0.3354, 0.6582, 0.6043], ["Ga", 0.3263, 0.1628, 0.6053], ["Ga", 0.5012, 0.4987, 0.5951], ["Ga", 0.6591, 0.837, 0.6047], ["Ga", 0.4913, 0.994, 0.6076], ["Ga", 0.6637, 0.3289, 0.6058], ["Ga", 0.8347, 0.6619, 0.6006], ["Ga", 0.8283, 0.1619, 0.5957], ["N", 0.1671, 0.6572, 0.5894], ["N", 0.3305, 0.9983, 0.5907], ["N", 0.1592, 0.1584, 0.5901], ["N", 0.3265, 0.4868, 0.5897], ["N", 0.4933, 0.8313, 0.59], ["N", 0.4981, 0.3285, 0.59], ["N", 0.6658, 0.6706, 0.5897], ["N", 0.83, 0.9953, 0.5893], ["N", 0.6592, 0.1603, 0.5907], ["N", 0.828, 0.4905, 0.5887], ["N", 0.0013, 0.8301, 0.5888], ["N", 0.9965, 0.3276, 0.5885], ["Ga", 0.167, 0.666, 0.5476], ["Ga", 0.3332, 0.9997, 0.5484], ["Ga", 0.1659, 0.1655, 0.5482], ["Ga", 0.3302, 0.4985, 0.5469], ["Ga", 0.4988, 0.8338, 0.5481], ["Ga", 0.4996, 0.3302, 0.547], ["Ga", 0.6684, 0.6694, 0.5466], ["Ga", 0.8337, 0.9978, 0.5468], ["Ga", 0.6633, 0.1655, 0.5474], ["Ga", 0.8327, 0.4981, 0.5472], ["Ga", 0.0016, 0.8341, 0.5473], ["Ga", 0.0015, 0.3343, 0.5465], ["N", 0.0, 0.5, 0.5336], ["N", 0.1667, 0.8333, 0.5336], ["N", 0.0, 0.0, 0.5336], ["N", 0.1667, 0.3333, 0.5336], ["N", 0.3333, 0.6667, 0.5336], ["N", 0.3333, 0.1667, 0.5336], ["N", 0.5, 0.5, 0.5336], ["N", 0.6667, 0.8333, 0.5336], ["N", 0.5, 0.0, 0.5336], ["N", 0.6667, 0.3333, 0.5336], ["N", 0.8333, 0.6667, 0.5336], ["N", 0.8333, 0.1667, 0.5336], ["Ga", 0.0, 0.5, 0.4915], ["Ga", 0.1667, 0.8333, 0.4915], ["Ga", 0.0, 0.0, 0.4915], ["Ga", 0.1667, 0.3333, 0.4915], ["Ga", 0.3333, 0.6667, 0.4915], ["Ga", 0.3333, 0.1667, 0.4915], ["Ga", 0.5, 0.5, 0.4915], ["Ga", 0.6667, 0.8333, 0.4915], ["Ga", 0.5, 0.0, 0.4915], ["Ga", 0.6667, 0.3333, 0.4915], ["Ga", 0.8333, 0.6667, 0.4915], ["Ga", 0.8333, 0.1667, 0.4915], ["N", 0.1667, 0.6667, 0.4778], ["N", 0.3333, 1.0, 0.4778], ["N", 0.1667, 0.1667, 0.4778], ["N", 0.3333, 0.5, 0.4778], ["N", 0.5, 0.8333, 0.4778], ["N", 0.5, 0.3333, 0.4778], ["N", 0.6667, 0.6667, 0.4778], ["N", 0.8333, 1.0, 0.4778], ["N", 0.6667, 0.1667, 0.4778], ["N", 0.8333, 0.5, 0.4778], ["N", 0.0, 0.8333, 0.4778], ["N", 1.0, 0.3333, 0.4778], ["Ga", 0.1667, 0.6667, 0.4357], ["Ga", 0.3333, 1.0, 0.4357], ["Ga", 0.1667, 0.1667, 0.4357], ["Ga", 0.3333, 0.5, 0.4357], ["Ga", 0.5, 0.8333, 0.4357], ["Ga", 0.5, 0.3333, 0.4357], ["Ga", 0.6667, 0.6667, 0.4357], ["Ga", 0.8333, 1.0, 0.4357], ["Ga", 0.6667, 0.1667, 0.4357], ["Ga", 0.8333, 0.5, 0.4357], ["Ga", 0.0, 0.8333, 0.4357], ["Ga", 1.0, 0.3333, 0.4357], ["N", 0.0, 0.5, 0.4219], ["N", 0.1667, 0.8333, 0.4219], ["N", 0.0, 0.0, 0.4219], ["N", 0.1667, 0.3333, 0.4219], ["N", 0.3333, 0.6667, 0.4219], ["N", 0.3333, 0.1667, 0.4219], ["N", 0.5, 0.5, 0.4219], ["N", 0.6667, 0.8333, 0.4219], ["N", 0.5, 0.0, 0.4219], ["N", 0.6667, 0.3333, 0.4219], ["N", 0.8333, 0.6667, 0.4219], ["N", 0.8333, 0.1667, 0.4219], ["Ga", 0.0, 0.5, 0.3799], ["Ga", 0.1667, 0.8333, 0.3799], ["Ga", 0.0, 0.0, 0.3799], ["Ga", 0.1667, 0.3333, 0.3799], ["Ga", 0.3333, 0.6667, 0.3799], ["Ga", 0.3333, 0.1667, 0.3799], ["Ga", 0.5, 0.5, 0.3799], ["Ga", 0.6667, 0.8333, 0.3799], ["Ga", 0.5, 0.0, 0.3799], ["Ga", 0.6667, 0.3333, 0.3799], ["Ga", 0.8333, 0.6667, 0.3799], ["Ga", 0.8333, 0.1667, 0.3799], ["N", 0.1667, 0.6667, 0.3661], ["N", 0.3333, 1.0, 0.3661], ["N", 0.1667, 0.1667, 0.3661], ["N", 0.3333, 0.5, 0.3661], ["N", 0.5, 0.8333, 0.3661], ["N", 0.5, 0.3333, 0.3661], ["N", 0.6667, 0.6667, 0.3661], ["N", 0.8333, 1.0, 0.3661], ["N", 0.6667, 0.1667, 0.3661], ["N", 0.8333, 0.5, 0.3661], ["N", 0.0, 0.8333, 0.3661], ["N", 1.0, 0.3333, 0.3661], ["H", 0.3333, 1.0, 0.3442], ["H", 0.1667, 0.1667, 0.3442], ["H", 0.3333, 0.5, 0.3442], ["H", 0.5, 0.8333, 0.3442], ["H", 0.6667, 0.6667, 0.3442], ["H", 0.6667, 0.1667, 0.3442], ["H", 0.8333, 0.5, 0.3442], ["H", 0.0, 0.8333, 0.3442], ["H", 1.0, 0.3333, 0.3442], ["Ga", 0.9984, 0.5032, 0.9994], ["Ga", 0.1711, 0.8333, 0.0008], ["Ga", 0.0022, 0.0017, 0.0019], ["Ga", 0.1731, 0.3477, 0.0016], ["Ga", 0.3387, 0.6722, 0.0003], ["Ga", 0.3252, 0.1728, 0.9984], ["Ga", 0.5044, 0.5087, 0.9983], ["Ga", 0.6665, 0.838, 0.0075], ["Ga", 0.5077, 0.0186, 0.9982], ["Ga", 0.6664, 0.3445, 0.9976], ["Ga", 0.8394, 0.6773, 0.9993], ["Ga", 0.845, 0.1719, 0.999], ["N", 0.1684, 0.665, 0.014], ["N", 0.3362, 0.0084, 0.0126], ["N", 0.1638, 0.1741, 0.0148], ["N", 0.3427, 0.5097, 0.0147], ["N", 0.5031, 0.8472, 0.0137], ["N", 0.4986, 0.3379, 0.0122], ["N", 0.6703, 0.6724, 0.0141], ["N", 0.8348, 0.0035, 0.0147], ["N", 0.6771, 0.18, 0.0117], ["N", 0.8324, 0.5066, 0.013], ["N", 0.0059, 0.8368, 0.0148], ["N", 0.002, 0.3401, 0.0142], ["Ga", 0.1663, 0.6657, 0.0558], ["Ga", 0.3338, 0.0016, 0.0551], ["Ga", 0.1672, 0.168, 0.0561], ["Ga", 0.335, 0.5012, 0.0561], ["Ga", 0.4984, 0.8351, 0.0564], ["Ga", 0.4998, 0.3336, 0.0548], ["Ga", 0.667, 0.6652, 0.0565], ["Ga", 0.8352, 0.0023, 0.0569], ["Ga", 0.6684, 0.169, 0.0547], ["Ga", 0.833, 0.5003, 0.0552], ["Ga", 0.0007, 0.8331, 0.0562], ["Ga", 0.0003, 0.3345, 0.0558], ["N", 0.0, 0.5, 0.0696], ["N", 0.1667, 0.8333, 0.0696], ["N", 0.0, 0.0, 0.0696], ["N", 0.1667, 0.3333, 0.0696], ["N", 0.3333, 0.6667, 0.0696], ["N", 0.3333, 0.1667, 0.0696], ["N", 0.5, 0.5, 0.0696], ["N", 0.6667, 0.8333, 0.0696], ["N", 0.5, 0.0, 0.0696], ["N", 0.6667, 0.3333, 0.0696], ["N", 0.8333, 0.6667, 0.0696], ["N", 0.8333, 0.1667, 0.0696], ["Ga", 0.0, 0.5, 0.1117], ["Ga", 0.1667, 0.8333, 0.1117], ["Ga", 0.0, 0.0, 0.1117], ["Ga", 0.1667, 0.3333, 0.1117], ["Ga", 0.3333, 0.6667, 0.1117], ["Ga", 0.3333, 0.1667, 0.1117], ["Ga", 0.5, 0.5, 0.1117], ["Ga", 0.6667, 0.8333, 0.1117], ["Ga", 0.5, 0.0, 0.1117], ["Ga", 0.6667, 0.3333, 0.1117], ["Ga", 0.8333, 0.6667, 0.1117], ["Ga", 0.8333, 0.1667, 0.1117], ["N", 0.1667, 0.6667, 0.1254], ["N", 0.3333, 1.0, 0.1254], ["N", 0.1667, 0.1667, 0.1254], ["N", 0.3333, 0.5, 0.1254], ["N", 0.5, 0.8333, 0.1254], ["N", 0.5, 0.3333, 0.1254], ["N", 0.6667, 0.6667, 0.1254], ["N", 0.8333, 1.0, 0.1254], ["N", 0.6667, 0.1667, 0.1254], ["N", 0.8333, 0.5, 0.1254], ["N", 0.0, 0.8333, 0.1254], ["N", 1.0, 0.3333, 0.1254], ["Ga", 0.1667, 0.6667, 0.1675], ["Ga", 0.3333, 1.0, 0.1675], ["Ga", 0.1667, 0.1667, 0.1675], ["Ga", 0.3333, 0.5, 0.1675], ["Ga", 0.5, 0.8333, 0.1675], ["Ga", 0.5, 0.3333, 0.1675], ["Ga", 0.6667, 0.6667, 0.1675], ["Ga", 0.8333, 1.0, 0.1675], ["Ga", 0.6667, 0.1667, 0.1675], ["Ga", 0.8333, 0.5, 0.1675], ["Ga", 0.0, 0.8333, 0.1675], ["Ga", 1.0, 0.3333, 0.1675], ["N", 0.0, 0.5, 0.1813], ["N", 0.1667, 0.8333, 0.1813], ["N", 0.0, 0.0, 0.1813], ["N", 0.1667, 0.3333, 0.1813], ["N", 0.3333, 0.6667, 0.1813], ["N", 0.3333, 0.1667, 0.1813], ["N", 0.5, 0.5, 0.1813], ["N", 0.6667, 0.8333, 0.1813], ["N", 0.5, 0.0, 0.1813], ["N", 0.6667, 0.3333, 0.1813], ["N", 0.8333, 0.6667, 0.1813], ["N", 0.8333, 0.1667, 0.1813], ["Ga", 0.0, 0.5, 0.2233], ["Ga", 0.1667, 0.8333, 0.2233], ["Ga", 0.0, 0.0, 0.2233], ["Ga", 0.1667, 0.3333, 0.2233], ["Ga", 0.3333, 0.6667, 0.2233], ["Ga", 0.3333, 0.1667, 0.2233], ["Ga", 0.5, 0.5, 0.2233], ["Ga", 0.6667, 0.8333, 0.2233], ["Ga", 0.5, 0.0, 0.2233], ["Ga", 0.6667, 0.3333, 0.2233], ["Ga", 0.8333, 0.6667, 0.2233], ["Ga", 0.8333, 0.1667, 0.2233], ["N", 0.1667, 0.6667, 0.2371], ["N", 0.3333, 1.0, 0.2371], ["N", 0.1667, 0.1667, 0.2371], ["N", 0.3333, 0.5, 0.2371], ["N", 0.5, 0.8333, 0.2371], ["N", 0.5, 0.3333, 0.2371], ["N", 0.6667, 0.6667, 0.2371], ["N", 0.8333, 1.0, 0.2371], ["N", 0.6667, 0.1667, 0.2371], ["N", 0.8333, 0.5, 0.2371], ["N", 0.0, 0.8333, 0.2371], ["N", 1.0, 0.3333, 0.2371], ["H", 0.3333, 1.0, 0.259], ["H", 0.1667, 0.1667, 0.259], ["H", 0.3333, 0.5, 0.259], ["H", 0.5, 0.8333, 0.259], ["H", 0.6667, 0.6667, 0.259], ["H", 0.6667, 0.1667, 0.259], ["H", 0.8333, 0.5, 0.259], ["H", 0.0, 0.8333, 0.259], ["H", 1.0, 0.3333, 0.259], ["Tb", 0.438, 0.2013, 0.9283], ["Tb", 0.0489, 0.5789, 0.8004], ["O", 0.9894, 0.4734, 0.6417], ["O", 0.227, 0.4552, 0.6941], ["Tb", 0.585, 0.6689, 0.8507], ["O", 0.1111, 0.9498, 0.7508], ["O", 0.3215, 0.9114, 0.8622], ["O", 0.1664, 0.2813, 0.8509], ["Tb", 0.0836, 0.1856, 0.9401], ["Tb", 0.3499, 0.4101, 0.663], ["Tb", 0.3191, 0.71, 0.87], ["O", 0.3164, 0.9524, 0.7961], ["Tb", 0.3294, 0.9294, 0.7349], ["Ta", 0.6124, 0.7498, 0.7563], ["Tb", 0.2606, 0.1873, 0.7356], ["O", 0.6145, 0.2019, 0.9001], ["N", 0.9381, 0.7524, 0.6957], ["O", 0.4882, 0.8599, 0.8991], ["Tb", 0.0164, 0.2901, 0.6885], ["O", 0.2656, 0.1876, 0.7909], ["O", 0.231, 0.6363, 0.826], ["O", 0.2169, 0.6244, 0.9128], ["O", 0.9174, 0.3696, 0.9054], ["O", 0.2907, 0.1844, 0.96], ["Tb", 0.5947, 0.5144, 0.7138], ["O", 0.7015, 0.3714, 0.7828], ["O", 0.09, 0.9403, 0.8472], ["O", 0.2208, 0.3285, 0.9073], ["O", 0.355, 0.6286, 0.6426], ["O", 0.5239, 0.0528, 0.9582], ["O", 0.8072, 0.8453, 0.8462], ["O", 0.7574, 0.6596, 0.7506], ["Tb", 0.7651, 0.7674, 0.6645], ["O", 0.6548, 0.3184, 0.6453], ["O", 0.0607, 0.0134, 0.8996], ["O", 0.5818, 0.1909, 0.8367], ["O", 0.4852, 0.0003, 0.647], ["N", 0.4791, 0.4333, 0.8402], ["O", 0.38, 0.694, 0.9621], ["Tb", 0.3857, 0.8061, 0.7997], ["O", 0.5538, 0.0564, 0.7062], ["Tb", 0.4566, 0.1857, 0.7963], ["Tb", 0.5767, 0.0322, 0.8675], ["Tb", 0.9418, 0.1839, 0.7591], ["O", 0.4691, 0.5672, 0.7428], ["O", 0.7931, 0.1058, 0.8479], ["O", 0.5797, 0.556, 0.6693], ["Tb", 0.1096, 0.953, 0.7973], ["O", 0.5292, 0.539, 0.9592], ["O", 0.1725, 0.8046, 0.962], ["Tb", 0.0404, 0.8568, 0.937], ["Tb", 0.191, 0.324, 0.8042], ["O", 0.4964, 0.4022, 0.9065], ["N", 0.4448, 0.1561, 0.7498], ["Tb", 0.9538, 0.6104, 0.729], ["O", 0.3256, 0.1825, 0.6445], ["O", 0.0133, 0.5126, 0.6971], ["O", 0.991, 0.0849, 0.8072], ["Tb", 0.3718, 0.854, 0.9373], ["Tb", 0.6693, 0.2282, 0.7403], ["Ta", 0.3376, 0.3616, 0.8722], ["Tb", 0.268, 0.5705, 0.735], ["O", 0.8202, 0.4873, 0.839], ["O", 0.1861, 0.382, 0.9628], ["O", 0.1313, 0.3041, 0.6447], ["O", 0.1782, 0.3442, 0.7569], ["O", 0.1716, 0.7992, 0.6422], ["Tb", 0.8326, 0.4948, 0.6667], ["Tb", 0.3535, 0.5208, 0.9332], ["O", 0.4009, 0.5671, 0.8804], ["N", 0.1495, 0.664, 0.7594], ["O", 0.5231, 0.8408, 0.8379], ["O", 0.8354, 0.6503, 0.639], ["O", 0.2721, 0.024, 0.7], ["O", 0.68, 0.7992, 0.7094], ["Tb", 0.5344, 0.8836, 0.68], ["O", 0.9986, 0.9916, 0.9631], ["N", 0.6119, 0.7086, 0.7964], ["O", 0.9655, 0.9581, 0.6437], ["Tb", 0.1153, 0.9244, 0.6675], ["O", 0.8455, 0.6972, 0.9602], ["Tb", 0.9762, 0.0661, 0.8575], ["O", 0.6592, 0.8638, 0.6436], ["Tb", 0.7519, 0.238, 0.9376], ["O", 0.7292, 0.1214, 0.7833], ["N", 0.9684, 0.6659, 0.9052], ["O", 0.6546, 0.3539, 0.9561], ["Tb", 0.6182, 0.3683, 0.8659], ["O", 0.4738, 0.8091, 0.7567], ["Tb", 0.9163, 0.8944, 0.7277], ["Tb", 0.1874, 0.6307, 0.6662], ["O", 0.2721, 0.9728, 0.9169], ["O", 0.4044, 0.3206, 0.7003], ["Tb", 0.9069, 0.7077, 0.8585], ["O", 0.8747, 0.1664, 0.9597], ["O", 0.3302, 0.7578, 0.7019], ["O", 0.7298, 0.421, 0.7122], ["O", 0.9603, 0.4845, 0.9597], ["Ta", 0.2293, 0.0028, 0.878], ["Tb", 0.7506, 0.9503, 0.8092], ["Tb", 0.7288, 0.5752, 0.7945], ["O", 0.0023, 0.3604, 0.7983], ["Ta", 0.0238, 0.544, 0.9216], ["O", 0.0306, 0.121, 0.7157], ["Tb", 0.7914, 0.2752, 0.8175], ["Tb", 0.695, 0.5528, 0.9303], ["N", 0.3587, 0.1893, 0.8755], ["Tb", 0.4751, 0.1668, 0.6751], ["O", 0.9492, 0.7182, 0.8059], ["O", 0.7942, 0.933, 0.7615], ["O", 0.7093, 0.6081, 0.8805], ["O", 0.8723, 0.2538, 0.7249]]}, "structure_after_r2scan": {"lattice_angstrom": [[9.567, 5.524, 0.0], [-9.567, 5.524, 0.0], [0.0, 0.0, 46.514]], "sites_fractional": [["Ga", 0.998, 0.4937, 0.6031], ["Ga", 0.1654, 0.8255, 0.6044], ["Ga", 0.9961, 0.9918, 0.6044], ["Ga", 0.1552, 0.3192, 0.6046], ["Ga", 0.3382, 0.6628, 0.6048], ["Ga", 0.3274, 0.1607, 0.6058], ["Ga", 0.5039, 0.5005, 0.5969], ["Ga", 0.6623, 0.839, 0.604], ["Ga", 0.494, 0.9947, 0.6076], ["Ga", 0.6665, 0.3298, 0.606], ["Ga", 0.837, 0.6616, 0.6003], ["Ga", 0.8307, 0.1628, 0.5963], ["N", 0.1684, 0.6598, 0.59], ["N", 0.3318, 0.9976, 0.5909], ["N", 0.1628, 0.159, 0.5898], ["N", 0.3295, 0.4903, 0.5903], ["N", 0.4961, 0.833, 0.5896], ["N", 0.4992, 0.3293, 0.5907], ["N", 0.668, 0.6711, 0.5896], ["N", 0.833, 0.9973, 0.5887], ["N", 0.6614, 0.161, 0.5906], ["N", 0.8303, 0.4901, 0.5884], ["N", 0.0026, 0.8298, 0.5885], ["N", 0.9984, 0.3288, 0.5883], ["Ga", 0.1672, 0.6665, 0.5482], ["Ga", 0.3331, 0.9994, 0.5488], ["Ga", 0.1664, 0.1654, 0.5483], ["Ga", 0.331, 0.4988, 0.5475], ["Ga", 0.4989, 0.834, 0.5481], ["Ga", 0.4996, 0.3307, 0.5477], ["Ga", 0.6683, 0.6692, 0.5469], ["Ga", 0.834, 0.9984, 0.5468], ["Ga", 0.6636, 0.1655, 0.5478], ["Ga", 0.833, 0.498, 0.5473], ["Ga", 0.002, 0.8341, 0.5474], ["Ga", 0.0013, 0.3345, 0.5466], ["N", 0.0, 0.5, 0.5336], ["N", 0.1667, 0.8333, 0.5336], ["N", 0.0, 0.0, 0.5336], ["N", 0.1667, 0.3333, 0.5336], ["N", 0.3333, 0.6667, 0.5336], ["N", 0.3333, 0.1667, 0.5336], ["N", 0.5, 0.5, 0.5336], ["N", 0.6667, 0.8333, 0.5336], ["N", 0.5, 0.0, 0.5336], ["N", 0.6667, 0.3333, 0.5336], ["N", 0.8333, 0.6667, 0.5336], ["N", 0.8333, 0.1667, 0.5336], ["Ga", 0.0, 0.5, 0.4915], ["Ga", 0.1667, 0.8333, 0.4915], ["Ga", 0.0, 0.0, 0.4915], ["Ga", 0.1667, 0.3333, 0.4915], ["Ga", 0.3333, 0.6667, 0.4915], ["Ga", 0.3333, 0.1667, 0.4915], ["Ga", 0.5, 0.5, 0.4915], ["Ga", 0.6667, 0.8333, 0.4915], ["Ga", 0.5, 0.0, 0.4915], ["Ga", 0.6667, 0.3333, 0.4915], ["Ga", 0.8333, 0.6667, 0.4915], ["Ga", 0.8333, 0.1667, 0.4915], ["N", 0.1667, 0.6667, 0.4778], ["N", 0.3333, 1.0, 0.4778], ["N", 0.1667, 0.1667, 0.4778], ["N", 0.3333, 0.5, 0.4778], ["N", 0.5, 0.8333, 0.4778], ["N", 0.5, 0.3333, 0.4778], ["N", 0.6667, 0.6667, 0.4778], ["N", 0.8333, 1.0, 0.4778], ["N", 0.6667, 0.1667, 0.4778], ["N", 0.8333, 0.5, 0.4778], ["N", 0.0, 0.8333, 0.4778], ["N", 1.0, 0.3333, 0.4778], ["Ga", 0.1667, 0.6667, 0.4357], ["Ga", 0.3333, 1.0, 0.4357], ["Ga", 0.1667, 0.1667, 0.4357], ["Ga", 0.3333, 0.5, 0.4357], ["Ga", 0.5, 0.8333, 0.4357], ["Ga", 0.5, 0.3333, 0.4357], ["Ga", 0.6667, 0.6667, 0.4357], ["Ga", 0.8333, 1.0, 0.4357], ["Ga", 0.6667, 0.1667, 0.4357], ["Ga", 0.8333, 0.5, 0.4357], ["Ga", 0.0, 0.8333, 0.4357], ["Ga", 1.0, 0.3333, 0.4357], ["N", 0.0, 0.5, 0.4219], ["N", 0.1667, 0.8333, 0.4219], ["N", 0.0, 0.0, 0.4219], ["N", 0.1667, 0.3333, 0.4219], ["N", 0.3333, 0.6667, 0.4219], ["N", 0.3333, 0.1667, 0.4219], ["N", 0.5, 0.5, 0.4219], ["N", 0.6667, 0.8333, 0.4219], ["N", 0.5, 0.0, 0.4219], ["N", 0.6667, 0.3333, 0.4219], ["N", 0.8333, 0.6667, 0.4219], ["N", 0.8333, 0.1667, 0.4219], ["Ga", 0.0, 0.5, 0.3799], ["Ga", 0.1667, 0.8333, 0.3799], ["Ga", 0.0, 0.0, 0.3799], ["Ga", 0.1667, 0.3333, 0.3799], ["Ga", 0.3333, 0.6667, 0.3799], ["Ga", 0.3333, 0.1667, 0.3799], ["Ga", 0.5, 0.5, 0.3799], ["Ga", 0.6667, 0.8333, 0.3799], ["Ga", 0.5, 0.0, 0.3799], ["Ga", 0.6667, 0.3333, 0.3799], ["Ga", 0.8333, 0.6667, 0.3799], ["Ga", 0.8333, 0.1667, 0.3799], ["N", 0.1667, 0.6667, 0.3661], ["N", 0.3333, 1.0, 0.3661], ["N", 0.1667, 0.1667, 0.3661], ["N", 0.3333, 0.5, 0.3661], ["N", 0.5, 0.8333, 0.3661], ["N", 0.5, 0.3333, 0.3661], ["N", 0.6667, 0.6667, 0.3661], ["N", 0.8333, 1.0, 0.3661], ["N", 0.6667, 0.1667, 0.3661], ["N", 0.8333, 0.5, 0.3661], ["N", 0.0, 0.8333, 0.3661], ["N", 1.0, 0.3333, 0.3661], ["H", 0.3333, 1.0, 0.3442], ["H", 0.1667, 0.1667, 0.3442], ["H", 0.3333, 0.5, 0.3442], ["H", 0.5, 0.8333, 0.3442], ["H", 0.6667, 0.6667, 0.3442], ["H", 0.6667, 0.1667, 0.3442], ["H", 0.8333, 0.5, 0.3442], ["H", 0.0, 0.8333, 0.3442], ["H", 1.0, 0.3333, 0.3442], ["Ga", 0.9959, 0.4999, 0.9996], ["Ga", 0.1688, 0.8291, 0.0005], ["Ga", 0.0002, 0.9982, 0.0018], ["Ga", 0.1708, 0.344, 0.0012], ["Ga", 0.3367, 0.668, 0.0001], ["Ga", 0.3228, 0.1695, 0.9983], ["Ga", 0.5023, 0.5057, 0.9981], ["Ga", 0.6652, 0.8356, 0.0068], ["Ga", 0.5054, 0.0151, 0.9982], ["Ga", 0.6641, 0.3419, 0.9975], ["Ga", 0.8366, 0.6739, 0.9992], ["Ga", 0.8423, 0.1686, 0.9993], ["N", 0.1668, 0.6616, 0.014], ["N", 0.3339, 0.005, 0.0125], ["N", 0.1617, 0.1711, 0.0147], ["N", 0.3404, 0.5058, 0.0147], ["N", 0.5014, 0.8442, 0.0135], ["N", 0.4966, 0.3349, 0.0123], ["N", 0.6682, 0.67, 0.0141], ["N", 0.8333, 0.0007, 0.0149], ["N", 0.6748, 0.1774, 0.0117], ["N", 0.8304, 0.5038, 0.0131], ["N", 0.0042, 0.8335, 0.0147], ["N", 0.0003, 0.3372, 0.0142], ["Ga", 0.1662, 0.6653, 0.0557], ["Ga", 0.3333, 0.0011, 0.0549], ["Ga", 0.1668, 0.1678, 0.056], ["Ga", 0.3346, 0.5006, 0.0559], ["Ga", 0.4983, 0.835, 0.0562], ["Ga", 0.4994, 0.3333, 0.0547], ["Ga", 0.6668, 0.665, 0.0563], ["Ga", 0.8348, 0.0018, 0.0568], ["Ga", 0.6682, 0.1689, 0.0546], ["Ga", 0.8326, 0.5, 0.0551], ["Ga", 0.0005, 0.8328, 0.056], ["Ga", 0.0003, 0.3342, 0.0557], ["N", 0.0, 0.5, 0.0696], ["N", 0.1667, 0.8333, 0.0696], ["N", 0.0, 0.0, 0.0696], ["N", 0.1667, 0.3333, 0.0696], ["N", 0.3333, 0.6667, 0.0696], ["N", 0.3333, 0.1667, 0.0696], ["N", 0.5, 0.5, 0.0696], ["N", 0.6667, 0.8333, 0.0696], ["N", 0.5, 0.0, 0.0696], ["N", 0.6667, 0.3333, 0.0696], ["N", 0.8333, 0.6667, 0.0696], ["N", 0.8333, 0.1667, 0.0696], ["Ga", 0.0, 0.5, 0.1117], ["Ga", 0.1667, 0.8333, 0.1117], ["Ga", 0.0, 0.0, 0.1117], ["Ga", 0.1667, 0.3333, 0.1117], ["Ga", 0.3333, 0.6667, 0.1117], ["Ga", 0.3333, 0.1667, 0.1117], ["Ga", 0.5, 0.5, 0.1117], ["Ga", 0.6667, 0.8333, 0.1117], ["Ga", 0.5, 0.0, 0.1117], ["Ga", 0.6667, 0.3333, 0.1117], ["Ga", 0.8333, 0.6667, 0.1117], ["Ga", 0.8333, 0.1667, 0.1117], ["N", 0.1667, 0.6667, 0.1254], ["N", 0.3333, 1.0, 0.1254], ["N", 0.1667, 0.1667, 0.1254], ["N", 0.3333, 0.5, 0.1254], ["N", 0.5, 0.8333, 0.1254], ["N", 0.5, 0.3333, 0.1254], ["N", 0.6667, 0.6667, 0.1254], ["N", 0.8333, 1.0, 0.1254], ["N", 0.6667, 0.1667, 0.1254], ["N", 0.8333, 0.5, 0.1254], ["N", 0.0, 0.8333, 0.1254], ["N", 1.0, 0.3333, 0.1254], ["Ga", 0.1667, 0.6667, 0.1675], ["Ga", 0.3333, 1.0, 0.1675], ["Ga", 0.1667, 0.1667, 0.1675], ["Ga", 0.3333, 0.5, 0.1675], ["Ga", 0.5, 0.8333, 0.1675], ["Ga", 0.5, 0.3333, 0.1675], ["Ga", 0.6667, 0.6667, 0.1675], ["Ga", 0.8333, 1.0, 0.1675], ["Ga", 0.6667, 0.1667, 0.1675], ["Ga", 0.8333, 0.5, 0.1675], ["Ga", 0.0, 0.8333, 0.1675], ["Ga", 1.0, 0.3333, 0.1675], ["N", 0.0, 0.5, 0.1813], ["N", 0.1667, 0.8333, 0.1813], ["N", 0.0, 0.0, 0.1813], ["N", 0.1667, 0.3333, 0.1813], ["N", 0.3333, 0.6667, 0.1813], ["N", 0.3333, 0.1667, 0.1813], ["N", 0.5, 0.5, 0.1813], ["N", 0.6667, 0.8333, 0.1813], ["N", 0.5, 0.0, 0.1813], ["N", 0.6667, 0.3333, 0.1813], ["N", 0.8333, 0.6667, 0.1813], ["N", 0.8333, 0.1667, 0.1813], ["Ga", 0.0, 0.5, 0.2233], ["Ga", 0.1667, 0.8333, 0.2233], ["Ga", 0.0, 0.0, 0.2233], ["Ga", 0.1667, 0.3333, 0.2233], ["Ga", 0.3333, 0.6667, 0.2233], ["Ga", 0.3333, 0.1667, 0.2233], ["Ga", 0.5, 0.5, 0.2233], ["Ga", 0.6667, 0.8333, 0.2233], ["Ga", 0.5, 0.0, 0.2233], ["Ga", 0.6667, 0.3333, 0.2233], ["Ga", 0.8333, 0.6667, 0.2233], ["Ga", 0.8333, 0.1667, 0.2233], ["N", 0.1667, 0.6667, 0.2371], ["N", 0.3333, 1.0, 0.2371], ["N", 0.1667, 0.1667, 0.2371], ["N", 0.3333, 0.5, 0.2371], ["N", 0.5, 0.8333, 0.2371], ["N", 0.5, 0.3333, 0.2371], ["N", 0.6667, 0.6667, 0.2371], ["N", 0.8333, 1.0, 0.2371], ["N", 0.6667, 0.1667, 0.2371], ["N", 0.8333, 0.5, 0.2371], ["N", 0.0, 0.8333, 0.2371], ["N", 1.0, 0.3333, 0.2371], ["H", 0.3333, 1.0, 0.259], ["H", 0.1667, 0.1667, 0.259], ["H", 0.3333, 0.5, 0.259], ["H", 0.5, 0.8333, 0.259], ["H", 0.6667, 0.6667, 0.259], ["H", 0.6667, 0.1667, 0.259], ["H", 0.8333, 0.5, 0.259], ["H", 0.0, 0.8333, 0.259], ["H", 1.0, 0.3333, 0.259], ["Tb", 0.4276, 0.1904, 0.9277], ["Tb", 0.035, 0.5607, 0.7978], ["O", 0.9942, 0.4723, 0.642], ["O", 0.225, 0.4466, 0.6921], ["Tb", 0.5738, 0.6563, 0.8495], ["O", 0.0964, 0.9563, 0.7509], ["O", 0.312, 0.9001, 0.8619], ["O", 0.1596, 0.271, 0.8487], ["Tb", 0.0687, 0.1753, 0.9398], ["Tb", 0.3474, 0.3919, 0.6631], ["Tb", 0.3076, 0.6966, 0.8691], ["O", 0.2995, 0.9352, 0.7963], ["Tb", 0.3562, 0.9294, 0.735], ["Ta", 0.6084, 0.7404, 0.7564], ["Tb", 0.2649, 0.18, 0.736], ["O", 0.608, 0.1963, 0.8997], ["N", 0.9306, 0.7462, 0.6958], ["O", 0.4816, 0.8477, 0.8988], ["Tb", 0.0183, 0.2707, 0.6873], ["O", 0.2541, 0.1788, 0.7918], ["O", 0.2229, 0.61, 0.8255], ["O", 0.2116, 0.6149, 0.9132], ["O", 0.9168, 0.3593, 0.9061], ["O", 0.2827, 0.1744, 0.9602], ["Tb", 0.598, 0.5171, 0.7117], ["O", 0.8162, 0.4377, 0.7734], ["O", 0.08, 0.9262, 0.8474], ["O", 0.2038, 0.3136, 0.9061], ["O", 0.3628, 0.6505, 0.6434], ["O", 0.5192, 0.0453, 0.9581], ["O", 0.7953, 0.8305, 0.8466], ["O", 0.7477, 0.6567, 0.7499], ["Tb", 0.7677, 0.7637, 0.663], ["O", 0.6623, 0.3166, 0.6452], ["O", 0.0532, 0.9992, 0.8996], ["O", 0.5837, 0.1863, 0.8358], ["O", 0.4896, 0.0004, 0.6468], ["N", 0.4591, 0.4182, 0.8382], ["O", 0.3777, 0.6841, 0.9621], ["Tb", 0.3674, 0.7844, 0.7981], ["O", 0.5604, 0.0513, 0.7069], ["Tb", 0.4336, 0.1568, 0.7993], ["Tb", 0.5658, 0.0202, 0.8672], ["Tb", 0.9489, 0.1798, 0.7653], ["O", 0.4637, 0.5629, 0.7406], ["O", 0.7846, 0.0936, 0.8493], ["O", 0.5743, 0.5494, 0.6661], ["Tb", 0.0906, 0.9404, 0.797], ["O", 0.525, 0.531, 0.9591], ["O", 0.1662, 0.7936, 0.962], ["Tb", 0.0338, 0.8471, 0.9367], ["Tb", 0.2297, 0.354, 0.8041], ["O", 0.4804, 0.3934, 0.9068], ["N", 0.4654, 0.165, 0.7534], ["Tb", 0.9459, 0.6041, 0.7317], ["O", 0.3239, 0.1719, 0.6454], ["O", 0.0194, 0.5137, 0.7002], ["O", 0.9667, 0.0536, 0.808], ["Tb", 0.3677, 0.8441, 0.9371], ["Tb", 0.6897, 0.2325, 0.7409], ["Ta", 0.324, 0.3481, 0.8715], ["Tb", 0.26, 0.5587, 0.7331], ["O", 0.8014, 0.4736, 0.8376], ["O", 0.1802, 0.3726, 0.9624], ["O", 0.1306, 0.296, 0.6431], ["O", 0.1813, 0.3333, 0.7558], ["O", 0.1663, 0.8064, 0.6436], ["Tb", 0.8392, 0.4945, 0.6676], ["Tb", 0.3485, 0.5083, 0.9319], ["O", 0.3894, 0.5527, 0.8799], ["N", 0.1611, 0.664, 0.7609], ["O", 0.5097, 0.8276, 0.8377], ["O", 0.8337, 0.6408, 0.6382], ["O", 0.2888, 0.0232, 0.7021], ["O", 0.6737, 0.7924, 0.7069], ["Tb", 0.5347, 0.8725, 0.6791], ["O", 0.9906, 0.9817, 0.9632], ["N", 0.599, 0.6933, 0.796], ["O", 0.9653, 0.9542, 0.6423], ["Tb", 0.1225, 0.9461, 0.6701], ["O", 0.8379, 0.6883, 0.9602], ["Tb", 0.9679, 0.0551, 0.8566], ["O", 0.6689, 0.871, 0.6424], ["Tb", 0.7436, 0.2297, 0.9376], ["O", 0.7366, 0.1304, 0.7854], ["N", 0.9579, 0.6492, 0.9055], ["O", 0.6478, 0.3462, 0.9562], ["Tb", 0.6047, 0.3573, 0.8653], ["O", 0.4795, 0.8134, 0.7569], ["Tb", 0.9091, 0.8978, 0.7252], ["Tb", 0.1859, 0.6357, 0.6669], ["O", 0.266, 0.9617, 0.9166], ["O", 0.4118, 0.3158, 0.7003], ["Tb", 0.8967, 0.6949, 0.8579], ["O", 0.8659, 0.1561, 0.9602], ["O", 0.3336, 0.7538, 0.7026], ["O", 0.727, 0.412, 0.711], ["O", 0.9519, 0.4729, 0.9603], ["Ta", 0.2189, 0.9909, 0.8778], ["Tb", 0.7338, 0.9356, 0.8092], ["Tb", 0.7292, 0.5623, 0.7928], ["O", 0.0153, 0.3461, 0.8004], ["Ta", 0.0192, 0.5337, 0.9225], ["O", 0.0595, 0.1019, 0.7033], ["Tb", 0.8058, 0.2709, 0.8216], ["Tb", 0.6885, 0.5428, 0.9296], ["N", 0.3491, 0.1783, 0.8752], ["Tb", 0.4881, 0.1665, 0.6763], ["O", 0.94, 0.7084, 0.806], ["O", 0.7837, 0.9255, 0.7614], ["O", 0.6968, 0.5917, 0.8799], ["O", 0.8804, 0.2219, 0.7255]]}, "definitions": "The barrier for holes is the channel's valence edge less the insulator's, and that for electrons is the insulator's conduction edge less the channel's. By our own rule, the glass's valence edge passes over one filled level for every 20 anions, which in oxides usually puts it 0.2 to 0.7 eV under the highest, and with nitrogen can put it further. Its conduction edge passes over up to as many empty levels that are spread over fewer than ten atoms.", "run_times": ["r²SCAN and HSE06 on the channel's crystal in our DFT code (4 atoms): 11 s on 16 vCPUs (Intel Xeon).", "melt, quench and vibrations of the glass with PET-MAD, 6 runs (101 atoms): 936 to 1,481 s each on 4 vCPUs (AMD EPYC, Intel Xeon).", "r²SCAN relaxation of the glass in our DFT code, 6 runs (101 atoms): 205 to 539 s each on 16 vCPUs (AMD EPYC, Intel Xeon).", "levels of the glass in our DFT code, once with HSE06 and twice with dielectric-dependent PBE0, 6 runs (101 atoms): 246 to 624 s each on 16 vCPUs (AMD EPYC, Intel Xeon).", "melt and quench of the insulator on the channel with PET-MAD, 10 runs (280 atoms): 684 to 1,571 s each on 16 vCPUs (AMD EPYC, Intel Xeon).", "r²SCAN relaxation of the stack in our DFT code, 10 runs (370 atoms): 398 to 1,507 s each on 16 vCPUs (AMD EPYC, Intel Xeon)."]}